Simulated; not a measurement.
{"formula": "Y3CuAl3", "space_group": "C2/m", "property": "surface energy and work function", "of": {"face": "(2 0 -1)", "termination": "Y, with Y at 0.21 Å and Y at 0.29 Å beneath it as cut"}, "method": {"name": "r²SCAN on a slab", "program": "dft", "known_error": "In our r²SCAN tests on four faces of Fe and Ni, work functions were 0.25 to 1.0 eV too low, and Fe's mean surface energy matched measurement; other magnets' are untested."}, "notes": ["The slab was started in the crystal's magnetic order, and no other was tried at the face.", "The surface stress is rough: in our test on one face of a metal, it went from 0.8 to 1.9 N/m with the mesh and the thickness.", "The cut breaks 18.6 Y–Y (3.66 to 3.90 Å), 13.5 Y–Al (3.11 to 3.33 Å), 3.4 Y–Cu (3.13 Å) and 1.7 Al–Al (2.92 Å) bonds per nm², for the two new faces together.", "The slab is bare and stoichiometric. A learned potential (PET-OMat) chose its cut and starting positions, from which r²SCAN relaxed it. A reconstruction may have been missed, and no other thickness was tried."], "caution": "The crystal's structure or ground state is in some doubt; see the notes after the results.", "structure": {"cell": {"a": 10.815, "b": 4.388, "c": 14.365, "beta": 110.54}, "sites": [["Y", "4i", 0.0304, 0, 0.3826], ["Y", "4i", 0.1015, 0, 0.9204], ["Y", "4i", 0.2483, 0, 0.2287], ["Cu", "4i", 0.2511, 0, 0.6016], ["Al", "4i", 0.3558, 0, 0.4597], ["Al", "4i", 0.3906, 0, 0.923], ["Al", "4i", 0.453, 0, 0.7602]], "relaxed_in": "r²SCAN", "starting_structure": "a calculated one from the Alexandria database", "slab": {"atoms": 28, "thickness_A": 10.8, "surface_cell": {"a": 4.39, "b": 13.63, "gamma": 80.7}}}, "values": {"surface_energy_J_per_m2": 0.89, "work_function_eV": 3.11, "tensile_surface_stress_averaged_over_directions_N_per_m": 0.7, "outer_atoms_move_out_from_slab_middle_A": {"Y": -0.27}}, "ground_state": {"method": "r²SCAN", "program": "dft", "energy_above_hull_meV_per_atom": 30, "magnetic_order": "ferromagnetic"}, "notes_on_the_results": {"notes": ["The remaining notes are on the crystal's structure and ground state.", "DFT often gives a metal weak moments that the real one lacks, so this one's may not be real."]}, "run_times": {"this_property": ["The learned potential PET-OMat, first guess at the structure, which DFT may not use (14 atoms): 9 s on 4 vCPUs (AMD EPYC).", "The learned potential PET-OMat, screening and relaxations of candidate slabs, 3 runs (at most 96 atoms): from 30 s (1 face) to 4.6 min (16 faces) on 16 vCPUs, summing to 5.6 min.", "r²SCAN relaxation in a fixed cell, 3 runs (spin-polarised, cell with vacuum): from 41 s (14 atoms, 81 k-points, 4 steps) to 8.1 min (70 atoms, 12 k-points, 5 steps) on 16 vCPUs, summing to 11 min.", "r²SCAN single point, 6 runs (spin-polarised): from 54 s (14 atoms, 169 k-points, cell with vacuum) to 5.2 min (70 atoms, 20 k-points, cell with vacuum) on 16 vCPUs (Intel Xeon), summing to 18 min.", "Together these used 9.3 vCPU-hours.", "These runs were for 3 cuts of its faces together."]}}